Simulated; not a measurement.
{"step": "CH3OH* → CH3O* + H*", "face": "tetragonal WSi₂(112)", "about": "Part of a network of reactions for the thermal atomic layer deposition of WSi2 on itself. The slab was cut from the crystal at rev-vdW-DF2's lattice (a = 3.226, c = 7.858 Å), and is 8.4 Å thick, with its lowest 57% of atoms held and Si outermost. In rev-vdW-DF2 it had the lowest surface energy of 19 endings of 9 low-index faces that aren't polar, each in its smallest cell, at chemical potentials midway between those of the film's equilibria with its two neighbouring solids. In rev-vdW-DF2's tests of this slab with Cl, CO and an adatom, a finer k-mesh than the energies' moved an energy of adsorption by up to 0.005 eV (0.3%), a wider cell (where the site was the same) by 0.04 eV (2.4%), and more held layers by 0.09 eV (5.5%), where the percentages are of those energies' mean size. Its outer atoms shift off their symmetric places, in patterns that lie within 0.02 eV a cell of one another. The film is taken to be this form of the crystal, though it may grow in another, or be amorphous.", "method": "Plane-wave PAW DFT in our DFT code. rev-vdW-DF2 made the structures and vibrations, from starts that learned potentials proposed, and r²SCAN+rVV10, optB88-vdW and RPBE are single points on those structures. optB88-vdW is close kin to rev-vdW-DF2, so their agreement shows little, and RPBE has no dispersion, so it binds large fragments too weakly. A star marks what is adsorbed. Each fragment is alone in its cell on a clean face, where a film that grows is crowded and rough. Energies are electronic, with no zero-point energy unless they say so. The slab is W24Si60, with its lowest 48 atoms held, in a cell of 1.24 nm² by 25 Å, with a dipole correction. Its k-mesh is 2×2 shifted for structures and 3×3 for energies, which are extrapolated from a Gaussian smearing of 0.2 eV. Each energy had a search for lower electronic states. rev-vdW-DF2's also tested for a magnet, and the other methods have spin only where it found one. Wavenumbers are with the slab held still, so by the reduced mass the stretch of a bond to one of its atoms is too low, by up to about half where that atom is much the lighter. Reactants and products are each at their lowest found, and apart, from runs that aren't among those timed here. Free molecules and solids were relaxed in rev-vdW-DF2 too, in cells and meshes of their own, and each method has one cutoff for them and the slab. Atoms count as bonded within 1.22 times the sum of their covalent radii plus 0.1 Å, and hollows of different stacking aren't told apart.", "search": "The learned potential PET-MAD began 18 scans and 40 guesses with the bonds half made, and refined the lowest, which it also tried at 24 other places. Another learned potential climbed from 32 copies of the lowest tops. DFT tried 4 of the lowest paths, and a lower one may exist. Moves between sites and conformers are taken to be faster than the step. One calculator jumped between all these structures, which is the likely cause of any warning on its trajectory's energy.", "known_errors": ["Against 15 barriers of small molecules on Ru, Rh, Ir and NiAl, derived from measurements (three are those of functionals that match molecular beams, one of them RPBE), the mean absolute error was 0.41 eV (46% of the mean size) in rev-vdW-DF2, 0.50 (55%) in r²SCAN+rVV10, 0.35 (39%) in optB88-vdW and 0.16 (18%) in RPBE. On average rev-vdW-DF2 put the 7 from the gas 0.56 eV (77%) too low, the 5 splittings on the surface 0.29 eV (31%) too low and the 3 recombinations 0.28 eV (22%) too high. In rev-vdW-DF2, 29 differences between them of over 0.2 eV (0.87 on average) were 58% off, and 86% had the right sign. So rev-vdW-DF2 missed our pass mark (0.2 eV and 25%, with differences under 50% off and 85% right in sign). RPBE met it. Trends between faces are barely tested. No measured case had a halogen, a precursor or a large ligand, or was on Mo or a silicide.", "A random 162 steps were searched again on PET-MAD alone, about three times as hard and from another seed. In rev-vdW-DF2 its top was over 0.1 eV lower (about 14% of a typical barrier) in 24, and that much higher in 11. Only 10 of the lower ones were converged saddles that lead to the products, and those were at most 0.5 eV lower.", "As a test of the program alone, VASP made r²SCAN+rVV10 single points on the same structures for 1099 steps of smaller fragments without spin. Its barriers differed from our DFT code's by a mean 0.004 eV (0.6% of their mean size), and by at most 0.03."], "outcome": "The top is a saddle that was converged on DFT's forces, with a negative curvature along its mode. DFT relaxations from its two sides gave the structures before and after it. Those could stop at 0.05 eV/Å, so either may be a shelf and no true minimum.", "top_above_the_reactants_eV": {"rev-vdW-DF2": 0.42, "r²SCAN+rVV10": 0.49, "optB88-vdW": 0.42, "RPBE": 0.51, "range": "0.09 eV, 20% of their mean size (0.07 eV without RPBE)"}, "top_above_the_free_molecule_eV": {"rev-vdW-DF2": -0.3, "r²SCAN+rVV10": -0.38, "optB88-vdW": -0.3, "RPBE": 0.3, "range": "0.68 eV, 212% of their mean size (0.08 eV without RPBE)", "signs": "differ, but only by RPBE's"}, "reaction_energy_eV": {"rev-vdW-DF2": -1.42, "r²SCAN+rVV10": -1.5, "optB88-vdW": -1.51, "RPBE": -1.45, "range": "0.09 eV, 6% of their mean size (0.09 eV without RPBE)", "signs": "agree"}, "rates": {"about": "By transition-state theory, at kT/h over the highest in free energy of the top and the two sides, with no tunnelling, diffusion or count of equivalent paths. Where two fragments meet, a constant is per site, and is to be multiplied by both coverages. The adsorbate's atoms vibrate harmonically on a rigid slab, with imaginary modes and those under 50 cm⁻¹ raised to that, which understates the entropy of what is loosely bound.", "°C": [200, 300, 400], "forward": {"rev-vdW-DF2_zero_point_change_to_the_top_eV": -0.19, "rev-vdW-DF2_prefactor_over_the_top_at_300_°C_per_s": "3.6e+12", "log10_rate_constant_per_s": {"rev-vdW-DF2": [10.0, 10.5, 10.8], "r²SCAN+rVV10": [9.3, 9.9, 10.3], "optB88-vdW": [10.0, 10.5, 10.8], "RPBE": [9.1, 9.7, 10.2], "range": [0.9, 0.8, 0.6], "range_without_RPBE": [0.7, 0.6, 0.5]}}, "backward": {"rev-vdW-DF2_zero_point_change_to_the_top_eV": -0.08, "rev-vdW-DF2_prefactor_over_the_top_at_300_°C_per_s": "6.5e+12", "log10_rate_constant_per_s": {"rev-vdW-DF2": [-6.0, -2.7, -0.3], "r²SCAN+rVV10": [-7.6, -4.0, -1.5], "optB88-vdW": [-6.9, -3.5, -1.0], "RPBE": [-7.2, -3.7, -1.2], "range": [1.6, 1.3, 1.2], "range_without_RPBE": [1.6, 1.3, 1.2]}}, "from_the_gas": {"about": "Of an ideal gas that is trapped at every collision, and then either leaves or takes this step, on 15 sites a nm².", "collisions_per_site_and_s_at_10_Pa": [14000.0, 13000.0, 12000.0], "log10_chance_per_collision": {"rev-vdW-DF2": [-0.1, -0.3, -0.5], "r²SCAN+rVV10": [0.0, -0.1, -0.2], "optB88-vdW": [-0.1, -0.3, -0.5], "RPBE": [-5.6, -5.1, -4.8], "range": [5.6, 5.0, 4.6], "range_without_RPBE": [0.1, 0.2, 0.3]}}}, "in_rev-vdW-DF2": {"apart": {"CH3OH*": "O to 1 Si", "CH3O*": "O to 1 Si", "H*": "H to 1 Si"}, "along_the_path": {"before": {"eV_against_the_top_on_the_structures_mesh": -0.42, "parting_O5–H6_Å": 0.98, "bonded": "O to 1 Si"}, "top": {"eV_against_the_top_on_the_structures_mesh": 0.0, "parting_O5–H6_Å": 1.29, "bonded": "O to 1 Si; H to 1 Si"}, "after": {"eV_against_the_top_on_the_structures_mesh": -1.15, "parting_O5–H6_Å": 3.0, "bonded": "O to 1 Si; H to 1 Si"}}, "at_the_top": {"bonds_to_the_slab_Å": {"O5–Si(s)": [1.8], "H6–Si(s)": [1.78]}, "own_bonds_Å": {"C1–H2": 1.1, "C1–H3": 1.1, "C1–H4": 1.1, "C1–O5": 1.45}, "bader_charge_e": -0.51, "bader_charges_e": {"C1": 0.43, "H2": 0.03, "H3": 0.04, "H4": 0.03, "O5": -1.22, "H6": 0.17}, "work_function_eV": {"clean": 4.63, "with_it": 4.18}, "largest_move_of_a_slab_atom_Å": 0.31, "wavenumbers_cm-1": "1183i 49 95 110 213 295 452 766 954 1072 1133 1162 1416 1428 1438 2940 3018 3047", "structure_Å": "C1 0.00 0.00 2.48; H2 -0.31 0.99 2.11; H3 -0.40 -0.19 3.48; H4 1.10 -0.06 2.48; O5 -0.53 -1.03 1.60; H6 -1.59 -0.63 0.97; Si(s) 0.24 -1.37 0.00; Si(s) -2.63 -0.41 -0.46"}}, "notes": ["No barrier was sought between the gas and its adsorbed state."], "run_times": ["a search for a fragment's poses with the learned potential PET-MAD (90 atoms): 161 s on 16 vCPUs (AMD EPYC).", "a search for a step's saddles with the learned potential PET-MAD (90 atoms): 616 s on 16 vCPUs (AMD EPYC).", "rev-vdW-DF2 search for a saddle and its ends in our DFT code, with the learned potential PET-MAD choosing the steps, 2 runs (90 atoms): 472 to 1,113 s each on 16 vCPUs (AMD EPYC).", "rev-vdW-DF2 relaxation of a slab in our DFT code (84 atoms): 26 s on 16 vCPUs (AMD EPYC).", "rev-vdW-DF2 single point on a slab in our DFT code, with a search for lower electronic states, 3 runs (84 to 90 atoms): 16 to 302 s each on 16 vCPUs (AMD EPYC).", "r²SCAN+rVV10 single point on a slab in our DFT code, with a search for lower electronic states, 2 runs (84 to 90 atoms): 82 to 188 s each on 16 vCPUs (AMD EPYC).", "optB88-vdW single point on a slab in our DFT code, with a search for lower electronic states, 2 runs (84 to 90 atoms): 29 to 54 s each on 16 vCPUs (AMD EPYC).", "RPBE single point on a slab in our DFT code, with a search for lower electronic states, 2 runs (84 to 90 atoms): 19 to 28 s each on 16 vCPUs (AMD EPYC).", "searches for saddles and their ends with a learned potential, and not DFT (90 atoms): 25 s on one shared H100.", "rev-vdW-DF2 force constants of an adsorbate by finite differences in our DFT code (90 atoms): 617 s on 16 vCPUs (AMD EPYC)."]}